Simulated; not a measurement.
{"formula": "K3Au3Sb2", "space_group": "R-3m", "property": "point defect", "of": {"defect": "O on Sb's site"}, "method": {"name": "r²SCAN+rVV10 supercell at one k-point, searched from several starting structures in PBEsol, corrected for its size, and set against HSE06's band edges", "program": "VASP 6.6.1, with our DFT code for the band edges and the permittivity, and pydefect 0.10.1 for the correction"}, "notes": ["Charges from +1 to −1 were calculated, in a supercell of 48 atoms whose images lie 11.8 Å apart. There, at one mean-value k-point, away from Γ, VASP relaxed nine defect structures with PBEsol, and then, with r²SCAN+rVV10, the best at each charge that the defect held. A relaxation stops, often at its first step in the second functional, once it is predicted to gain under 4 meV more in the first or 8 meV in the second, and that gain is counted. One that runs out of steps may have up to 50 meV left. The size correction (after Kumagai and Oba) uses a static permittivity of 14.5 to 17.2 by axis.", "O₂ is taken as no richer than at 1000 K and 1 bar, and all else is at 0 K.", "The remaining notes are on the crystal's structure and ground state.", "Without spin–orbit coupling, a narrow gap in r²SCAN+rVV10 of a compound of Sb, Te, Hg or Tl can be too wide as well as too narrow.", "With spin–orbit coupling a gap in r²SCAN+rVV10 is usually too narrow, so it needn't be nearer the real one than the gap without."], "caution": "Some of these results are doubtful; see the notes after them.", "structure": {"cell": {"a": 6.154, "c": 21.542}, "sites": [["K", "3a", 0, 0, 0], ["K", "6c", 0, 0, 0.4204], ["Au", "9d", 0.5, 0, 0.5], ["Sb", "6c", 0, 0, 0.2599]], "relaxed_in": "r²SCAN+rVV10", "starting_structure": "a measured one from the Crystallography Open Database"}, "values": {"host_band_gap_eV": 1.39, "stable_charges": [1, 0, -1], "transition_levels": [{"charges": "+1/0", "above_valence_band_eV": 0.97, "below_conduction_band_eV": 0.42}, {"charges": "0/-1", "above_valence_band_eV": 1.03, "below_conduction_band_eV": 0.37}], "formation_energy_with_fermi_level_at_valence_band_top_eV": {"+1": 1.47, "0": 2.44, "-1": 3.47}, "formation_energy_with_fermi_level_in_mid_gap_eV": 2.17, "growth_for_these_energies": {"favours_the_defect": "most", "chemical_potentials_from_elements_at_0_K_eV": {"O": -3.01, "Sb": -0.8}, "in_equilibrium_with": ["solid KAu₅ from the Materials Project", "solid K₂AuSb from the Materials Project", "solid K₃SbO₃ from the Materials Project"]}, "unpaired_electrons": {"+1": 0, "0": 1, "-1": 0}, "capture_of_a_carrier": {"charge_before": 0, "captures": "hole", "zero_phonon_line_eV": 0.97, "relaxation_energy_eV": 0.46, "mean_phonon_energy_meV": null, "huang_rhys_factor": null, "classical_barrier_to_nonradiative_capture_eV": null, "emission_peak_if_radiative_eV": 0.51, "emission_width_at_300_K_eV": 0.36}}, "ground_state": {"method": "r²SCAN+rVV10", "program": "our DFT code", "energy_above_hull_meV_per_atom": 0, "magnetic_order": "none"}, "notes_on_the_results": {"notes": ["Aligned by the mean electrostatic potential, HSE06's valence-band top lies 0.21 eV below r²SCAN+rVV10's, and its conduction-band bottom 0.06 eV above r²SCAN+rVV10's, whose gap is 1.12 eV with the supercell's settings. These values leave out spin–orbit coupling, which narrows the ground state's gap by 0.31 eV. Unless it is said below, a deep level stays put while those edges move, so its depth changes by that edge's shift.", "At a charge of +1, it has 3 Au at 2.21 Å and 3 K at 3.22 to 3.31 Å, where Sb had 3 Au at 2.68 Å and 4 K at 3.46 to 3.57 Å (of which 1 K is now 4.17 Å away), and lies 0.8 Å off the site. At a charge of 0, with one unpaired electron and 60% of the atoms' spin on one O, one Sb and two Au, it has 1 Au at 2.11 Å and 4 K at 2.60 to 2.78 Å, where Sb had 3 Au at 2.68 Å and 4 K at 3.46 to 3.57 Å (of which 1 K is now 4.57 Å away and 2 Au are now 3.58 to 3.67 Å away), and lies 1.3 Å off the site, and one K atom has moved 0.8 Å towards the defect's site. At a charge of −1, it has 1 Au at 2.12 Å and 4 K at 2.55 to 2.72 Å, where Sb had 3 Au at 2.68 Å and 4 K at 3.46 to 3.57 Å (of which 1 K is now 4.90 Å away and 2 Au are now 3.68 Å away), and lies 1.5 Å off the site, and one K atom has moved 0.9 Å towards the defect's site.", "At a charge of 0 the defect can capture a hole from the valence-band top, which frees 0.97 eV. The atoms then rearrange, by 14.4 amu^½ Å in mass-weighted distance, and give 0.46 eV to phonons, so the emission peaks at 0.51 eV. Of that relaxation, 0.02 eV is the correction for the cell's size, mostly for the ions' polarisation beyond it. The motion and its forces are only those within the cell. An atom moves by 1.5 Å or more, so that distance is too long if a like site lies nearer. By the forces that set off that motion, the phonons' mean energy is 12 meV, and so the Huang–Rhys factor is 39. That makes the band 0.17 eV wide at half its height in the cold, and 0.36 eV at 300 K. The two states' parabolas cross 0.15 eV up, which is the classical barrier to capture without light. Any error in HSE06's gap passes into these energies. One pair of parabolas doesn't describe so long a move, so the phonons' energy, the Huang–Rhys factor and the barrier can't be trusted. In our tests in GaN, this method's emission peaks were 0.15 to 0.9 eV too low.", "The charge 0 is stable by only 0.03 eV, which is within this method's error, so it may not be stable at all. Only the nearest neighbours are listed, so longer bonds may be left out."], "on_the_method": {"known_error": "Twenty donors' levels were 0.15 eV from measured ones on average, but the seven deeper than 0.1 eV were 0.4 off and the worst 1.4; formation energies were 0.5 eV off for Schottky and Frenkel pairs, nearly all in halides, and a like calculation of neutral oxygen vacancies was 0.8 eV off."}}, "run_times": {"this_property": ["Our DFT code, r²SCAN single point, 2 runs (8 atoms): 7 s (50 k-points) and 10 s (196 k-points) on 4 vCPUs (AMD EPYC).", "Our DFT code, r²SCAN single point with band energies, 2 runs (8 atoms, 50 k-points): 9 s (bands at 26 k-points) and 13 s (bands at 48 k-points) on 4 vCPUs (AMD EPYC).", "Our DFT code, HSE06 single point with band energies (8 atoms, 108 k-points, bands at 2 k-points): 86 s on 16 vCPUs (Intel Xeon).", "Our DFT code, r²SCAN single point with band energies (8 atoms, 108 k-points, bands at 4 k-points): 8 s on 4 vCPUs (Intel Xeon).", "Our DFT code, r²SCAN DFPT Γ-point phonons, permittivity and Born charges with their ground state (8 atoms, 108 k-points, 7×7×7 k-mesh for the density and further k-points of its own for the field's response): 2.6 min on 16 vCPUs (Intel Xeon).", "pydefect, finite-size charge corrections, 10 runs: 2 to 3 s each on 4 vCPUs, summing to 21 s.", "Its runs, timed or not, include those on the perfect crystal, and any on an element, but not those behind its hull of competing phases."]}}